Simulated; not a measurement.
{"formula": "Ba2HfO4", "space_group": "I4/mmm", "property": "point defect", "of": {"defect": "F on O's site", "site": ["O", "4e", 0, 0, 0.1561]}, "method": {"name": "r²SCAN supercell at one k-point, searched from several starting structures in PBEsol, corrected for its size, and set against HSE06's band edges", "program": "VASP 6.6.1, with our DFT code for the band edges and the permittivity, and pydefect 0.10.1 for the correction", "known_error": "Twenty donors' levels were 0.15 eV from measured ones on average, but the seven deeper than 0.1 eV were 0.4 off and the worst 1.4; formation energies were 0.5 eV off for Schottky and Frenkel pairs, nearly all in halides, and a like calculation of neutral oxygen vacancies was 0.8 eV off."}, "notes": ["The remaining notes are on the crystal's structure and ground state.", "The gap in r²SCAN is typically 20 to 30% too narrow, by our tests."], "caution": "Some of these results are doubtful; see the notes after them.", "values": {"host_band_gap_eV": 4.85, "stable_charges": [1, 0], "transition_levels": [{"charges": "+1/0", "above_valence_band_eV": 4.84, "below_conduction_band_eV": 0.01, "kind": "shallow donor"}], "formation_energy_with_fermi_level_at_valence_band_top_eV": {"+1": -3.53, "0": 1.32}, "formation_energy_with_fermi_level_in_mid_gap_eV": -1.1, "growth_for_these_energies": {"favours_the_defect": "most", "chemical_potentials_from_elements_at_0_K_eV": {"F": -6.28, "O": -5.66}, "in_equilibrium_with": ["elemental Ba", "solid Ba₃Hf₂O₇ from the Materials Project", "solid BaF₂ from the Materials Project"]}}, "structure": {"cell": {"a": 4.166, "c": 13.482}, "sites": [["Ba", "4e", 0, 0, 0.3524], ["Hf", "2a", 0, 0, 0], ["O", "4c", 0, 0.5, 0], ["O", "4e", 0, 0, 0.1561]], "relaxed_in": "r²SCAN", "starting_structure": "a calculated one from the Materials Project"}, "ground_state": {"method": "r²SCAN", "program": "our DFT code", "energy_above_hull_meV_per_atom": 0, "magnetic_order": "none"}, "notes_on_the_results": {"notes": ["Charges from +1 to −1 were calculated, in a supercell of 63 atoms whose images lie 11.1 Å apart. There, at one mean-value k-point, away from Γ, VASP relaxed eight defect structures with PBEsol, and then, with r²SCAN, the best at each charge that the defect held. A relaxation stops, often at its first step in the second functional, once it is predicted to gain under 4 meV more in the first or 8 meV in the second, and that gain is counted. One that runs out of steps may have up to 50 meV left. The size correction (after Kumagai and Oba) uses a static permittivity of 19 to 34 by axis. Of two sites it is on the one that is lowest at a charge of +1, by 0.66 eV in PBEsol. Its other charges were started only there, and on another site its levels may differ.", "Aligned by the mean electrostatic potential, HSE06's valence-band top lies 0.73 eV below r²SCAN's, and its conduction-band bottom 0.28 eV above r²SCAN's, whose gap is 3.84 eV with the supercell's settings. These values leave out spin–orbit coupling, which hardly changes the ground state's gap. Unless it is said below, a deep level stays put while those edges move, so its depth changes by that edge's shift.", "The level (+1/0) is shallow: no deeper state of its electron was found by a search that began in PBEsol, and a hydrogen-like model with a calculated band mass of 0.51 free-electron masses binds it by under 0.01 eV.", "At a charge of +1, it has 1 Hf at 2.31 Å and 5 Ba at 2.68 to 3.02 Å, where O had 1 Hf at 2.10 Å and 5 Ba at 2.65 to 2.95 Å.", "At a charge of −1 the extra electrons spread widely from each of the search's usual starting structures that settled in PBEsol, whose conduction band lies too low. So three distorted starting structures were relaxed again at a k-point where that band lies 0.11 eV higher. None gave a settled structure with those electrons localised in the gap. A DX centre isn't ruled out.", "F₂ and O₂ are taken as no richer than at 1000 K and 1 bar, and all else is at 0 K. With the Fermi level less than 3.53 eV above the valence-band top its energy is below zero, so it would form until it had pushed the Fermi level back.", "Only the nearest neighbours are listed, so longer bonds may be left out. HSE06 often makes so wide a gap too narrow, by a few tenths of an eV or, in the widest, by over 2 eV, so levels may lie further from one edge or both than is given, and one just inside the true gap may be missed. The edges' error also passes into the formation energies of charged states, and of those with a shallow or localised carrier."]}, "run_times": {"this_property": ["Our DFT code, r²SCAN single point (7 atoms, 72 k-points): 5 s on 4 vCPUs (AMD EPYC).", "Our DFT code, HSE06 single point with band energies (7 atoms, 75 k-points, bands at 6 k-points): 46 s on 16 vCPUs (AMD EPYC).", "Our DFT code, r²SCAN single point with band energies (7 atoms, 147 k-points, bands at 4 k-points): 6 s on 4 vCPUs (AMD EPYC).", "Our DFT code, r²SCAN DFPT Γ-point phonons, permittivity and Born charges with their ground state (7 atoms, 72 k-points, further k-points of its own for the field's response): 35 s on 4 vCPUs (AMD EPYC).", "pydefect, finite-size charge corrections, 8 runs: 2 s each on 4 vCPUs (AMD EPYC), summing to 16 s.", "Its runs, timed or not, include those on the perfect crystal, and any on an element, but not those behind its hull of competing phases."]}}